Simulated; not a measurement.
{"formula": "TeO3", "space_group": "Pnna", "property": "relaxed structure and formation energy", "method": {"name": "r²SCAN", "program": "our DFT code", "known_error": "On oxides and halides in our tests, it missed measured formation enthalpies by 0.07 eV per atom and volumes by 1% on average. Its competing phases and elements may have used any of our builds. Put on one zero, their energies agreed within 0.13 meV per atom in nine of ten, but about one magnetic run in fifty ended in another state."}, "notes": ["A learned potential took the relaxation's first steps, and DFT finished it. No distortion of lower symmetry was looked for, except any that an order of spins or orbitals brings, so the crystal may be unstable against one.", "The values with spin–orbit coupling rest on a further run, with no atom moved. All the others leave it out. In our tests on six compounds, our DFT code and VASP differed by 0.01 eV per atom on average in the coupling's effect on the formation energy.", "The hull is built from a list of measured and predicted phases of these elements, in the same method. Most of those were relaxed by a learned potential and then loosely by DFT, which in a few left the potential's cell as it was.", "A label such as O1 counts that element's sites, in the structure's order.", "The formation energy is relative to trigonal Te and O₂ molecules.", "The relaxed crystal is itself among the listed phases, one from the Materials Project.", "The gap in r²SCAN is typically 20 to 30% too narrow, by our tests."], "values": {"formation_energy_eV_per_atom": -0.889, "energy_above_hull_meV_per_atom": 42, "cohesive_energy_eV_per_atom": 3.59, "band_gap_eV": 2.2, "gap_is_direct": true, "least_direct_gap_eV": 2.2, "density_g_per_cm3": 5.63, "volume_Å3_per_atom": 12.95, "magnetic_order": "none", "formation_energy_with_spin_orbit_eV_per_atom": -0.872, "band_gap_with_spin_orbit_eV": 2.21, "least_direct_gap_with_spin_orbit_eV": 2.21, "dimensions_of_bonding": 3, "is_polar": false, "nearest_neighbours_Å": {"Te–O": 1.92}, "neighbours": {"Te": "6 O (4 at 1.92 and 2 at 1.97 Å) [TeO₆ octahedron, angles 79 to 95°]", "O1": "2 Te at 1.92 Å (137° apart)", "O2": "2 Te at 1.92 and 1.97 Å (101° apart)"}, "lowest_mixture_of_other_formulas": [{"formula": "Te2O5", "space_group": "P2_1", "share_of_atoms": 0.875, "formation_energy_eV_per_atom": -1.001, "structure_is_from": "the Materials Project"}, {"formula": "O2", "space_group": "C2/m", "share_of_atoms": 0.125, "formation_energy_eV_per_atom": -0.028, "structure_is_from": "the Materials Project"}], "energy_above_that_mixture_meV_per_atom": -10}, "measured": ["Measured on TeO3 (VF3-type rhombohedral (phase I, beta-TeO3), R-3c): band gap 3.25 eV (powder).", "Measured on TeO3 (R-3c): density 5.1 g/cm³.", "Measured on TeO3 (α): density 5.08 g/cm³.", "Measured on TeO3 (amorphous): density 5075 kg/m³.", "Measured on TeO3 (R-3c): formation enthalpy -348 kJ/mol (298 K).", "Measured on TeO3 (R-3c): formation enthalpy -352 kJ/mol.", "Measured on TeO3 (R-3c): volume 11.35 Å³/atom (diffraction).", "Measured on TeO3 (R-3c): volume 11.27 Å³/atom (diffraction)."], "structure": {"cell": {"a": 5.141, "b": 4.819, "c": 8.363}, "sites": [["Te", "4c", 0.25, 0, 0.0925], ["O", "4d", 0.1136, 0.25, 0.25], ["O", "8e", 0.065, 0.2133, 0.9266]], "relaxed_in": "r²SCAN", "before_relaxation": {"source": "a calculated one from the Alexandria database", "space_group": "Pnna", "cell": {"a": 5.224, "b": 4.937, "c": 8.455}, "sites": [["Te", "4c", 0.25, 0, 0.0923], ["O", "4d", 0.1128, 0.25, 0.25], ["O", "8e", 0.0646, 0.2117, 0.9261]]}}, "notes_on_the_results": {"notes": ["Through its 6 O, Te shares edges with 2 Te, and corners with 2 Te (Te–O–Te 137°).", "The crystal lies 42 meV per atom above another structure of this formula, a measured one (COD 7035629) in space group R-3c. That structure has a formation energy of −0.932 eV per atom and 11.5 Å³ per atom, and is listed with 8 atoms in its primitive cell. On its own mesh of k-points, that structure's gap is 2.0 eV in r²SCAN.", "No moments survive from a start with parallel spins.", "The band gap is direct, at Γ."]}, "run_times": {"relaxation_and_ground_state": ["The learned potential PET-MAD, first guess at the structure, which DFT may not use (16 atoms): 14 s on 4 vCPUs (AMD EPYC).", "Our DFT code, r²SCAN single point, 3 runs (16 atoms): from 5 s (36 k-points) to 14 s (192 k-points) on 4 vCPUs (AMD EPYC), summing to 32 s.", "Our DFT code, r²SCAN relaxation (16 atoms, 48 k-points, 6 steps): 12 s on 4 vCPUs (AMD EPYC).", "Our DFT code, r²SCAN single point with band energies (16 atoms, 48 k-points, bands at 80 k-points): 6 s on 16 vCPUs (AMD EPYC).", "Our DFT code, r²SCAN single point with band energies (16 atoms, 48 k-points, bands at 4 k-points): 9 s on 4 vCPUs (AMD EPYC).", "Our DFT code, r²SCAN+SOC single point with band energies (16 atoms, 36 k-points, bands at 12 k-points): 8 s on 16 vCPUs (AMD EPYC).", "Together these used 8.2 vCPU-minutes."]}}